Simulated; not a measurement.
{"formula": "VRhAs", "space_group": "Pnma", "property": "electric field gradients and quadrupole couplings", "method": {"name": "r²SCAN", "program": "dft", "known_error": "In our tests on 74 crystals, none a known magnet or with a U, 83 quadrupole couplings lay typically 10% from the measured ones, but small ones can be far off, and in four salts with nearly degenerate d orbitals Fe's Mössbauer splittings were mostly 1.6 to 3 times too large."}, "notes": ["The gradients are for atoms at rest. Vzz is the tensor's principal value of largest size. A coupling is the size of eQVzz/h, for the isotope's tabulated quadrupole moment Q (Stone, IAEA, INDC(NDS)-0833, 2021).", "The gradients are those of the magnetic state, whose order, uneven filling of the orbitals or slight distortion can give a site a gradient or an asymmetry that the structure's symmetry forbids. Where it makes a site's atoms differ, the largest is given. An NQR line leaves out the hyperfine field of that order, which would split it.", "The remaining notes are on the crystal's structure and ground state.", "r²SCAN can choose the wrong magnetic order, or give one to a crystal that really has none."], "caution": "Some of these results are doubtful; see the notes after them.", "structure": {"cell": {"a": 6.254, "b": 3.879, "c": 7.267}, "sites": [["V", "4c", 0.0299, 0.25, 0.1787], ["Rh", "4c", 0.1461, 0.25, 0.5633], ["As", "4c", 0.2538, 0.25, 0.8781]], "relaxed_in": "r²SCAN", "starting_structure": "a calculated one from the Materials Project"}, "values": {"sites": {"V": {"Vzz_1e21_V_per_m2": 2.14, "asymmetry": 0.55, "isotope": "51V", "quadrupole_coupling_size_MHz": 2.69, "highest_NQR_line_MHz": 0.558}, "Rh": {"Vzz_1e21_V_per_m2": 0.67, "asymmetry": 0.85}, "As": {"Vzz_1e21_V_per_m2": 3.19, "asymmetry": 0.64, "Vzz_axis": "at 86° to its shortest bond (to Rh)", "isotope": "75As", "quadrupole_coupling_size_MHz": 24.0, "highest_NQR_line_MHz": 12.8}}}, "ground_state": {"method": "r²SCAN", "program": "dft", "energy_above_hull_meV_per_atom": 0, "magnetic_order": "antiferromagnetic"}, "notes_on_the_results": {"notes": ["By Löwdin's projections, As's p orbital along the axis of Vzz holds 1.24 electrons, and the two across it 1.26 each on average. These counts move charge from anions to cations, so they compare only between sites with like neighbours, and to about 0.03 electron. So small an imbalance says little about the gradient.", "Where the asymmetry is near 1, Vzz's sign and axis say little.", "The remaining notes are on the crystal's structure and ground state.", "Calculated moments can open a gap as narrow as this crystal's in one that is really a metal, as r²SCAN's do in TaSe₂, though a real gap may also be wider."]}, "run_times": {"this_property": ["r²SCAN single point with electric field gradients (12 atoms, 224 k-points, spin-polarised): 69 s on 4 vCPUs (AMD EPYC).", "r²SCAN single point (12 atoms, 224 k-points, spin-polarised): 1.7 min on 4 vCPUs (AMD EPYC).", "Together these used 11 vCPU-minutes."]}}